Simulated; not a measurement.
{"formula": "Mg3Au2Zn4", "space_group": "C2/m", "property": "orbital make-up of the electronic states", "method": {"name": "r²SCAN, with Löwdin's projections of the states", "program": "our DFT code", "known_error": "In our tests on 61 crystals, our DFT code and VASP agreed within 0.05 eV on a centre and 1 point on a share nine times in ten, but another choice of orbitals often changes a share by 10 to 60% of itself, and typically moves a centre by 0.1 eV, or by 0.3 for an early metal's d and 0.7 for a metal's p."}, "notes": ["Our DFT code projects the states on free atoms' orbitals, made orthogonal by Löwdin's method, and our own script averages over energy, so counts and shares are approximate.", "A shell's centre is the mean energy of the middle 80% of its filled states, over all its element's atoms, and its marks are the means around their 10% and 90% points. Its count includes its share of the bonds, so a formally empty shell has one too.", "In our tests against measurement (in arXiv:1505.05245 and arXiv:2007.11150), r²SCAN put the d states of Zn and Cd 1.6 to 3.2 eV too high.", "Energies are from the Fermi level, and states are counted down to −12 eV, or −17 for Zn 3d. A shell may have gaps between its marks, so its centre is a mean and needn't be a level. Weight in a distant band can pull a mark far out, and the centre too.", "Densities of states are of both spins, and are converged to about 5%, except beside narrow peaks and in dips. Those at the Fermi level are averaged over about 0.1 eV, so beside a steep edge they take in its tail.", "These states are calculated without spin–orbit coupling, which would split Au 5d."], "caution": "Some of these results are doubtful; see the notes after them.", "values": {"filled_shells": {"Au 5d": {"electrons_per_atom": 9.8, "centre_eV": -5.36, "lower_mark_eV": -6.8, "upper_mark_eV": -4.4}, "Zn 3d": {"electrons_per_atom": 10.0, "centre_eV": -7.69, "lower_mark_eV": -8.1, "upper_mark_eV": -7.0}}, "states_at_the_fermi_level_per_eV_per_atom": 0.32, "mean_states_per_eV_per_atom_in_ranges_from_the_fermi_level": {"−1.5 to 0 eV": 0.3, "−0.3 to 0 eV": 0.33, "0 to 0.3 eV": 0.3, "0 to 1.5 eV": 0.28}, "shares_at_the_fermi_level_percent": {"Au 5d": 4, "Zn 3d": 1, "the rest": 96}, "states_at_the_fermi_level_per_eV_per_atom_of_its_element": {"Au 5d": 0.05, "Zn 3d": 0.005}}, "structure": {"cell": {"a": 12.833, "b": 4.264, "c": 6.148, "beta": 109.34}, "sites": [["Mg", "2a", 0, 0, 0], ["Mg", "4i", 0.1417, 0, 0.511], ["Au", "4i", 0.3565, 0, 0.8209], ["Zn", "4i", 0.2539, 0, 0.1405], ["Zn", "4i", 0.465, 0, 0.2888]], "relaxed_in": "r²SCAN", "starting_structure": "a calculated one from the Alexandria database"}, "ground_state": {"method": "r²SCAN", "program": "our DFT code", "energy_above_hull_meV_per_atom": 67, "magnetic_order": "none"}, "notes_on_the_results": {"notes": ["Within 1.5 eV of the Fermi level the density of states, per eV and atom and averaged over about 0.1 eV, is highest (0.34) at −0.25 eV. Within 1.5 eV of the Fermi level it is lowest (0.27) at +0.75 eV.", "The rest of the states lies in shells that aren't named, such as most elements' outer s, or in no orbital, as between the atoms. At the Fermi level it is so large that the named shells are a poor description. Most metals' empty p shells aren't projected on, so their neighbours' counts and shares take in part of that weight."]}, "run_times": {"this_property": ["Our DFT code, r²SCAN single point with density of states (9 atoms, 486 k-points, 3,072-point k-mesh for the density of states): 44 s on 16 vCPUs (AMD EPYC)."]}}